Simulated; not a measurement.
{"formula": "Cr3Pt", "space_group": "Pm-3n", "property": "surface energy and work function", "of": {"face": "(1 1 1)", "terminations": ["3 Cr, with Pt at 0.70 Å beneath it as cut", "Pt, with 3 Cr at 0.70 Å beneath it as cut"]}, "method": {"name": "r²SCAN on a slab", "program": "dft", "known_error": "In our r²SCAN tests on four faces of Fe and Ni, work functions were 0.25 to 1.0 eV too low, and Fe's mean surface energy matched measurement; other magnets' are untested."}, "notes": ["The slab was started in the crystal's magnetic order, and no other was tried at the face.", "The surface stress is rough: in our test on one face of a metal, it went from 0.8 to 1.9 N/m with the mesh and the thickness.", "The moments are sizes, for each element's outermost atoms, however deep those lie. Each is within a sphere whose radius is about 0.4 of its atom's shortest bond, so a change in that bond at the face changes the value by that alone.", "The cut breaks 37.4 Cr–Cr (2.41 to 2.96 Å) and 29.9 Cr–Pt (2.68 to 2.71 Å) bonds per nm², for the two new faces together.", "The slab's two sides differ, so its energy and stress are their means, and any pair of numbers is in the order of the terminations.", "The slab is bare and stoichiometric. A learned potential (PET-OMat) chose its cut and starting positions, from which r²SCAN relaxed it, with its middle held. A reconstruction may have been missed, and no other thickness was tried.", "The values leave out spin–orbit coupling.", "The remaining notes are on the crystal's structure and ground state.", "r²SCAN puts the magnetic metals Cr, Fe and Co too low in energy beside many of their compounds, so one that has been made can seem unstable, most of all where that element is among its competing phases.", "r²SCAN can give a metal moments that are too large, or that the real one lacks, and can choose the wrong order.", "r²SCAN's large moments on Cr made several metals' volumes over 5% too large in our tests."], "caution": "The crystal's structure or ground state is in some doubt; see the notes after the results.", "structure": {"cell": {"a": 4.815}, "sites": [["Cr", "6c", 0.25, 0, 0.5], ["Pt", "2a", 0, 0, 0]], "relaxed_in": "r²SCAN", "starting_structure": "a measured one from the Crystallography Open Database", "slab": {"atoms": 32, "thickness_A": 11.1, "surface_cell": {"a": 6.79, "b": 6.79, "gamma": 60.3}}}, "values": {"mean_surface_energy_J_per_m2": 2.11, "work_function_eV": [3.95, 4.19], "mean_tensile_surface_stress_averaged_over_directions_N_per_m": 0.1, "outer_atoms_move_out_from_slab_middle_A": [{"Cr": 0.04}, {"Pt": -0.11}], "moment_within_spheres_of_topmost_atoms_μB": [{"Cr": 3.5}, {"Cr": 3.47}], "their_moment_within_spheres_in_the_crystal_μB": [{"Cr": 2.64}, {"Cr": 2.64}]}, "ground_state": {"method": "r²SCAN", "program": "dft", "energy_above_hull_meV_per_atom": 93, "magnetic_order": "antiferromagnetic"}, "notes_on_the_results": {"notes": ["Another cut of this face gives 2.1 J/m².", "The remaining notes are on the crystal's structure and ground state.", "Its volume ends 7% larger than in the measured structure from which it began, which is beyond the usual error.", "In its magnetic order, a distortion strains the crystal by up to 0.5% and shifts atoms by up to 0.02 Å, which is averaged out in the structure that is given."]}, "run_times": {"this_property": ["The learned potential PET-OMat, first guess at the structure, which DFT may not use (8 atoms): 7 s on 4 vCPUs (Intel Xeon).", "The learned potential PET-OMat, screening and relaxations of candidate slabs, 3 runs (at most 96 atoms): from 48 s (1 face) to 1.7 min (8 faces) on 16 vCPUs (Intel Xeon), summing to 3.5 min.", "r²SCAN relaxation in a fixed cell, 6 runs (spin-polarised, cell with vacuum): from 2.1 min (24 atoms, 48 k-points, 6 steps) to 7.2 min (64 atoms, 24 k-points, 6 steps) on 16 vCPUs (AMD EPYC), summing to 28 min.", "r²SCAN single point, 11 runs (spin-polarised): from 40 s (8 atoms, 1,536 k-points) to 4.2 min (48 atoms, 48 k-points, cell with vacuum) on 16 vCPUs (AMD EPYC), summing to 26 min.", "r²SCAN single point (64 atoms, 40 k-points, spin-polarised, cell with vacuum): 4.2 min on 32 vCPUs (AMD EPYC).", "Together these used 17 vCPU-hours.", "These runs were for 6 cuts of its faces together."]}}